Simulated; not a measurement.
{"formula": "C6H20CuN10", "space_group": "P-1", "property": "electric field gradients and quadrupole couplings", "method": {"name": "r²SCAN+rVV10", "program": "dft", "known_error": "In our tests on 74 crystals, none a known magnet or with a U, 83 quadrupole couplings lay typically 10% from the measured ones, but small ones can be far off, and in four salts with nearly degenerate d orbitals Fe's Mössbauer splittings were mostly 1.6 to 3 times too large."}, "notes": ["The gradients are for atoms at rest. Vzz is the tensor's principal value of largest size. A coupling is the size of eQVzz/h, for the isotope's tabulated quadrupole moment Q (Stone, IAEA, INDC(NDS)-0833, 2021). A site's number counts its element's sites in the structure's order.", "The gradients are those of the magnetic state, whose order, uneven filling of the orbitals or slight distortion can give a site a gradient or an asymmetry that the structure's symmetry forbids. Where it makes a site's atoms differ, the largest is given. An NQR line leaves out the hyperfine field of that order, which would split it.", "Our tests had no ²H, and no ¹⁴N in a molecule. Where water or a CH₃, NH₃ or NH₄ group turns, a measured coupling is an average, and can be far smaller.", "The remaining notes are on the crystal's structure and ground state.", "r²SCAN makes azides too stable beside N₂. So an azide can seem stable though the real one would release energy by giving off N₂.", "Without a U, the gap in r²SCAN+rVV10 of a compound with moments on an open d shell can be several times too narrow.", "r²SCAN+rVV10 can choose the wrong magnetic order, or give one to a crystal that really has none."], "caution": "Some of these results are doubtful; see the notes after them.", "values": {"sites": {"Cu": {"Vzz_1e21_V_per_m2": -6.55, "asymmetry": 0.17, "Vzz_axis": "at 86° to its shortest bond (to N)", "isotope": "63Cu", "quadrupole_coupling_size_MHz": 34.9, "highest_NQR_line_MHz": 17.5}, "C1": {"Vzz_1e21_V_per_m2": 2.7, "asymmetry": 0.23}, "C2": {"Vzz_1e21_V_per_m2": -0.65, "asymmetry": 0.95}, "C3": {"Vzz_1e21_V_per_m2": 2.72, "asymmetry": 0.27}, "N1": {"Vzz_1e21_V_per_m2": -5.37, "asymmetry": 0.5, "isotope": "14N", "quadrupole_coupling_size_MHz": 2.65, "highest_NQR_line_MHz": 2.32}, "N2": {"Vzz_1e21_V_per_m2": 3.48, "asymmetry": 0.28, "isotope": "14N", "quadrupole_coupling_size_MHz": 1.72, "highest_NQR_line_MHz": 1.41}, "N3": {"Vzz_1e21_V_per_m2": -5.39, "asymmetry": 0.56, "isotope": "14N", "quadrupole_coupling_size_MHz": 2.66, "highest_NQR_line_MHz": 2.37}, "N4": {"Vzz_1e21_V_per_m2": 4.44, "asymmetry": 0.18, "isotope": "14N", "quadrupole_coupling_size_MHz": 2.2, "highest_NQR_line_MHz": 1.75}, "N5": {"Vzz_1e21_V_per_m2": -1.17, "asymmetry": 0.17, "isotope": "14N", "quadrupole_coupling_size_MHz": 0.579, "highest_NQR_line_MHz": 0.458}, "H1": {"Vzz_1e21_V_per_m2": 2.64, "asymmetry": 0.05, "isotope": "2H", "quadrupole_coupling_size_MHz": 0.182, "highest_NQR_line_MHz": 0.139}, "H2": {"Vzz_1e21_V_per_m2": 3.12, "asymmetry": 0.1, "isotope": "2H", "quadrupole_coupling_size_MHz": 0.216, "highest_NQR_line_MHz": 0.167}, "H3": {"Vzz_1e21_V_per_m2": 2.68, "asymmetry": 0.05, "isotope": "2H", "quadrupole_coupling_size_MHz": 0.185, "highest_NQR_line_MHz": 0.141}, "H4": {"Vzz_1e21_V_per_m2": 3.16, "asymmetry": 0.08, "isotope": "2H", "quadrupole_coupling_size_MHz": 0.219, "highest_NQR_line_MHz": 0.168}, "H5": {"Vzz_1e21_V_per_m2": 2.7, "asymmetry": 0.06, "isotope": "2H", "quadrupole_coupling_size_MHz": 0.187, "highest_NQR_line_MHz": 0.143}, "H6": {"Vzz_1e21_V_per_m2": 2.64, "asymmetry": 0.03, "isotope": "2H", "quadrupole_coupling_size_MHz": 0.183, "highest_NQR_line_MHz": 0.138}, "H7": {"Vzz_1e21_V_per_m2": 2.71, "asymmetry": 0.02, "isotope": "2H", "quadrupole_coupling_size_MHz": 0.187, "highest_NQR_line_MHz": 0.141}, "H8": {"Vzz_1e21_V_per_m2": 2.98, "asymmetry": 0.08, "isotope": "2H", "quadrupole_coupling_size_MHz": 0.206, "highest_NQR_line_MHz": 0.158}, "H9": {"Vzz_1e21_V_per_m2": 2.65, "asymmetry": 0.05, "isotope": "2H", "quadrupole_coupling_size_MHz": 0.183, "highest_NQR_line_MHz": 0.14}, "H10": {"Vzz_1e21_V_per_m2": 3.26, "asymmetry": 0.09, "isotope": "2H", "quadrupole_coupling_size_MHz": 0.225, "highest_NQR_line_MHz": 0.174}}}, "structure": {"cell": {"a": 6.493, "b": 6.62, "c": 8.162, "alpha": 92.05, "beta": 98.93, "gamma": 120.07}, "sites": [["Cu", "1a", 0, 0, 0], ["C", "2i", 0.0399, 0.7421, 0.702], ["C", "2i", 0.2021, 0.3048, 0.3961], ["C", "2i", 0.2675, 0.1214, 0.3538], ["N", "2i", 0.0457, 0.752, 0.884], ["N", "2i", 0.2697, 0.3399, 0.8401], ["N", "2i", 0.3045, 0.1148, 0.1799], ["N", "2i", 0.4175, 0.7445, 0.1512], ["N", "2i", 0.426, 0.298, 0.8447], ["H", "2i", 0.0713, 0.6018, 0.6611], ["H", "2i", 0.0966, 0.4044, 0.096], ["H", "2i", 0.1227, 0.9453, 0.3663], ["H", "2i", 0.1985, 0.7575, 0.9457], ["H", "2i", 0.1892, 0.9086, 0.6787], ["H", "2i", 0.1988, 0.3161, 0.5296], ["H", "2i", 0.3452, 0.4779, 0.3761], ["H", "2i", 0.3695, 0.0039, 0.1655], ["H", "2i", 0.4329, 0.1591, 0.4412], ["H", "2i", 0.4376, 0.2782, 0.1628]], "relaxed_in": "r²SCAN+rVV10", "starting_structure": "a measured one from the Crystallography Open Database"}, "ground_state": {"method": "r²SCAN+rVV10", "program": "dft", "energy_above_hull_meV_per_atom": 189, "magnetic_order": "ferromagnetic", "kind_of_order_is_decided_in_this_method": false}, "notes_on_the_results": {"notes": ["By Löwdin's projections, Cu's d orbitals hold 9.38 electrons, and dxy + dx²−y² − (dxz + dyz)/2 − dz² is −0.52, with z along the axis of Vzz. These counts move charge from anions to cations, so they compare only between sites with like neighbours, and to about 0.03 electron. A positive imbalance makes Vzz more positive, but uneven p orbitals, which aren't counted, often outweigh it.", "Where the asymmetry is near 1, Vzz's sign and axis say little.", "The remaining notes are on the crystal's structure and ground state.", "Its volume ends 7% smaller than in the measured structure from which it began. The calculation leaves out thermal and zero-point expansion.", "The magnetic order is undecided, since the lowest states are too close to rank with confidence."]}, "run_times": {"this_property": ["r²SCAN+rVV10 single point with electric field gradients (37 atoms, 144 k-points, spin-polarised): 33 s on 16 vCPUs (AMD EPYC).", "r²SCAN+rVV10 single point (37 atoms, 144 k-points, spin-polarised): 51 s on 16 vCPUs (AMD EPYC).", "Together these used 22 vCPU-minutes."]}}